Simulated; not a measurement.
{"formula": "VRh3", "space_group": "Pm-3m", "property": "lattice thermal conductivity", "of": {"temperature_K": 300}, "method": {"name": "the phonons' Boltzmann equation with three-phonon, four-phonon and isotope scattering but none by electrons, and wave-like tunnelling between branches, on forces from r²SCAN", "program": "The DFT code, phono3py 4.13 and FourPhonon 1.3, with our own scripts for the force constants", "known_error": "In our test on six metals, against the lattice's part in published calculations that have the electrons' scattering, three came within 15% and three were about 2 to 4 times too high, and four carbides and nitrides that we checked for their high values were 4 to 9 times too high."}, "notes": ["The conductivity is a mean over directions, for the perfect lattice as it is at 0 K, whether or not that survives to this temperature.", "The force constants were fitted to the forces in 72 randomly displaced supercells, without the long-range forces of Born charges, which need a gap.", "In r²SCAN the crystal has no gap, or one of under 0.1 eV. Heat that electrons carry, which is most of a good metal's, is left out, and so is their scattering of phonons. In our test, InAs, InSb and black phosphorus, whose calculated gaps are under 0.1 eV, came within 13% of their measured conductivities. Cu, TiC and θ-TaN came within 15% of the lattice's part in published calculations that have that scattering, but W was 4 times as high. Al was about 2 to 3.5 times as high as published even without it.", "The strongest bonds set the cubic forces' share, which says little of a loosely held atom.", "The carriers' medians are weighted by the heat that each mode carries, and that of the free path needn't be the product of the other two. These medians follow whichever modes still carry the heat, so more scattering can raise them.", "Branches are counted from the lowest at each wavevector.", "The phonons' mesh has 3,375 wavevectors, and a listed mode's share of the heat is that of all its equivalent wavevectors together. The modes nearest Γ also stand for the longer waves that the mesh misses, so their shares, and those of the lowest frequencies, depend on the mesh. The four-phonon rates are sampled at random, so the lifetime and share of a mode that is scattered mostly that way can be far off.", "Tunnelling between branches is in the conductivity, and is left out of the shares of the heat and of the medians. Tunnelling isn't calculated again for any figure in grains, with one isotope or without four-phonon scattering.", "The grains' walls are taken to scatter every phonon.", "The heat capacity and the diffusivity too are the vibrations' alone.", "The supercells' electrons are smeared by 0.2 eV, which weakens any anomaly that comes from the Fermi surface.", "Wavevectors q are in the reciprocal axes of the conventional cell.", "The remaining notes are on the crystal's structure and ground state.", "A real form can lie above another if it is made at high pressure or temperature. DFT can also misrank two forms, as r²SCAN puts rutile above anatase, and hcp Co above bcc."], "caution": "The crystal's structure or ground state is in some doubt; see the notes after the results.", "values": {"conductivity_W_per_m_K": 17, "isotopically_pure_conductivity_W_per_m_K": 17, "conductivity_in_100_nm_grains_W_per_m_K": 14, "lattice_thermal_diffusivity_mm2_per_s": 6.0, "isochoric_heat_capacity_MJ_per_m3_K": 2.89, "heat_carriers": {"median_free_path_nm": 16, "median_speed_km_per_s": 2.3, "median_lifetime_ps": 6.9, "percent_of_heat_capacity_that_carries_half_the_heat": 11}, "frequency_below_which_heat_is_carried_cm-1": {"50%": 144, "90%": 197}, "percent_of_heat_by_frequency_cm-1": {"0 to 50": 8, "50 to 75": 6, "75 to 100": 8, "100 to 125": 14, "125 to 150": 19, "150 to 175": 21, "175 to 200": 15, "200 to 225": 7, "over 225": 2}, "percent_of_heat_by_branch": {"1": 13, "2": 17, "3": 21, "4": 10, "5": 7, "6": 9, "7 to 12": 25}, "modes_that_carry_the_most_heat": [{"branch": 3, "at": "q = (1/15, 0, 0)", "equivalent_wavevectors": 6, "frequency_cm-1": 36, "speed_km_per_s": 6.0, "lifetime_ps": 40, "percent_of_heat": 2.2}, {"branch": 3, "at": "q = (1/5, 2/15, 1/15)", "equivalent_wavevectors": 48, "frequency_cm-1": 132, "speed_km_per_s": 4.7, "lifetime_ps": 12, "percent_of_heat": 1.9}, {"branch": 3, "at": "q = (1/15, 1/15, 0)", "equivalent_wavevectors": 12, "frequency_cm-1": 55, "speed_km_per_s": 6.3, "lifetime_ps": 12, "percent_of_heat": 1.2}, {"branch": 1, "at": "q = (1/15, 1/15, 0)", "equivalent_wavevectors": 12, "frequency_cm-1": 27, "speed_km_per_s": 3.1, "lifetime_ps": 45, "percent_of_heat": 1.1}, {"branch": 3, "at": "q = (2/15, 1/15, 0)", "equivalent_wavevectors": 24, "frequency_cm-1": 83, "speed_km_per_s": 5.7, "lifetime_ps": 6.8, "percent_of_heat": 0.9}, {"branch": 2, "at": "q = (1/15, 0, 0)", "equivalent_wavevectors": 6, "frequency_cm-1": 25, "speed_km_per_s": 4.2, "lifetime_ps": 36, "percent_of_heat": 0.9}, {"branch": 1, "at": "q = (1/15, 0, 0)", "equivalent_wavevectors": 6, "frequency_cm-1": 25, "speed_km_per_s": 4.2, "lifetime_ps": 36, "percent_of_heat": 0.9}, {"branch": 3, "at": "q = (2/15, 2/15, 1/15)", "equivalent_wavevectors": 24, "frequency_cm-1": 113, "speed_km_per_s": 5.5, "lifetime_ps": 8.3, "percent_of_heat": 0.9}], "heat_capacity_weighted_anharmonic_linewidth_percent_of_frequency": 0.72, "cubic_forces_at_classical_thermal_displacements_percent_of_harmonic": 15, "four_phonon_percent_of_heat_carrying_phonons_scattering": 25, "tunnelling_percent_of_conductivity": 1}, "structure": {"cell": {"a": 3.774}, "sites": [["V", "1a", 0, 0, 0], ["Rh", "3c", 0, 0.5, 0.5]], "relaxed_in": "r²SCAN", "starting_structure": "a measured one from the Crystallography Open Database"}, "ground_state": {"method": "r²SCAN", "program": "dft", "energy_above_hull_meV_per_atom": 9, "magnetic_order": "none"}, "notes_on_the_results": {"notes": ["The conductivity would be 56% higher without four-phonon scattering, and 7% lower in the relaxation-time approximation. The rise without four-phonon scattering is more than those collisions' share suggests, partly since it rests on modes with little other scattering, which are sampled coarsely.", "Our own correction for the longest sound waves, which phono3py's mesh samples poorly, gives 3% of the conductivity.", "A separate calculation of its harmonic spectrum, by frozen waves, found no imaginary mode at its own wavevectors.", "The remaining notes are on the crystal's structure and ground state.", "The crystal lies 9 meV per atom above another structure of this formula, one from the Materials Project in space group P6_3/mmc."]}, "run_times": {"this_property": ["Drawing of randomly displaced supercells: 1 s on 4 vCPUs (AMD EPYC).", "r²SCAN single point, 68 runs: from 12 s (20 atoms, 60 k-points) to 1.7 min (32 atoms, 80 k-points) on 16 vCPUs, summing to 37 min.", "r²SCAN single point, 8 runs (16 atoms): from 53 s (75 k-points) to 72 s (84 k-points) on 4 vCPUs (AMD EPYC), summing to 8.4 min.", "phono3py and FourPhonon, phonon Boltzmann transport with three-phonon scattering and randomly sampled four-phonon processes, after a fit of force constants to given forces (4 atoms, 3,375 three-phonon q-points): 84 s on 16 vCPUs (Intel Xeon).", "Together these used 11 vCPU-hours."]}}